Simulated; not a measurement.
{"formula": "SrMgSnSe4", "space_group": "Fdd2", "property": "an insulator's band gap by Slater's half-occupation idea, a semilocal stand-in for GW", "method": {"name": "the DFT-1/2 method, starting from the crystal as relaxed in r²SCAN+rVV10", "program": "VASP 6.6.1; Quantum ESPRESSO 7.5 for the free atoms' tabulated potentials", "run_in": "PBEsol-1/2", "in_general": "Ferreira, Marques and Teles's method (2008) adds to PBEsol the change in an atom's potential on losing half an electron, cut off to give the widest gap. It is self-consistent, without spin–orbit coupling. Against Tran and Blaha's measured gaps (2017), ours average 0.3 eV too wide for 32 semiconductors (at worst 1.0), and too narrow for five wide-gap oxides (0.5), seven wide-gap halides (1.0), and copper(I) oxide and halides (0.9). Quantum ESPRESSO's atomic code gives that change in the potential, and VASP the levels. Our own scripts trim the change, add it to the PAW data, choose the shells and radii, and find the band edges.", "caveats": ["Its base functional and its rule for d shells were kept here partly because the alternatives overshot measured gaps further, and this crystal may have been among those compared."]}, "caution": "Some of these results are doubtful; see the notes after them.", "structure": {"cell": {"a": 21.787, "b": 21.918, "c": 13.425}, "sites": [["Sr", "8a", 0, 0, 0], ["Sr", "8a", 0, 0, 0.496], ["Sr", "16b", 0.0018, 0.2473, 0.9976], ["Mg", "16b", 0.0732, 0.3745, 0.283], ["Mg", "16b", 0.1126, 0.3764, 0.7501], ["Sn", "16b", 0.0693, 0.1252, 0.2067], ["Sn", "16b", 0.1151, 0.1246, 0.7473], ["Se", "16b", 0.0319, 0.1232, 0.8767], ["Se", "16b", 0.0328, 0.3758, 0.6137], ["Se", "16b", 0.037, 0.3743, 0.1026], ["Se", "16b", 0.0389, 0.1268, 0.3875], ["Se", "16b", 0.1231, 0.2147, 0.6286], ["Se", "16b", 0.1236, 0.0365, 0.6249], ["Se", "16b", 0.124, 0.0348, 0.1288], ["Se", "16b", 0.1241, 0.2146, 0.1257]], "relaxed_in": "r²SCAN+rVV10", "starting_structure": "a measured one from the Crystallography Open Database"}, "values": {"band_gap_in_PBEsol-1/2_in_eV": 2.75, "excess_of_the_least_direct_gap_over_the_band_gap_in_PBEsol-1/2_in_eV": 0}, "notes_on_the_results": {"notes": ["Band gap in PBEsol-1/2, by VASP, on the structure that r²SCAN+rVV10 gave: 2.75 eV, direct, at Γ.", "In plain PBEsol, the valence top's projection on the atoms' orbitals is 92% Se p. Half an electron was taken from Se 4p.", "The radius was scanned on a coarser k-mesh, where plain PBEsol gives a gap of 1.87 eV. With Se 4p's potential cut off at 1.66, 1.94 and 2.27 Å, the gap is 2.51, 2.72 and 2.68 eV, so 2.04 Å was taken, at the peak of a curve through those.", "With the correction, the projection is 93% Se p at the valence top, and 48% Se p and 39% Sn s at the conduction bottom. Both edges have much Se p in them. The correction lowers all of a shell's orbitals alike, so the method is unreliable for such a gap.", "Band gap in r²SCAN+rVV10 itself, by our DFT code in the ground state: 2.40 eV, direct, at Γ."], "on_the_method": {"caveats": ["With the correction, the projection is 93% Se p at the valence top, and 48% Se p and 39% Sn s at the conduction bottom. Both edges have much Se p in them. The correction lowers all of a shell's orbitals alike, so the method is unreliable for such a gap."]}}, "run_times": {"this_calculation": ["VASP, PBEsol-1/2 ground state and band-edge search, with the coarser runs that choose the correction (56 atoms, 2×2×2 k-mesh): 56 min on 60 vCPUs (AMD EPYC)."]}}